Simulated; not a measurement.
{"formula": "Sr2Ca6Au", "space_group": "Fm-3m", "property": "Bader charges", "method": {"name": "r²SCAN, with Bader's analysis of the density", "program": "our DFT code", "known_error": "In our tests on over 100 crystals, our DFT code's and VASP's mean charges of an element differed by 0.01 e in the median, and by about 0.3 e at most, in perchlorates, where our DFT code's match a calculation with all the electrons."}, "notes": ["A Bader charge is not an oxidation state: in a salt it's usually smaller, and in an alloy it also counts how the atoms share the space.", "Our own script averages the atoms' charges, and gives any maximum of the density on a bond between two like atoms of a non-metal or metalloid to those atoms.", "The values leave out spin–orbit coupling.", "The remaining notes are on the crystal's structure and ground state.", "r²SCAN can give a metal moments that are too large, or that the real one lacks, and can choose the wrong order."], "caution": "Some of these results are doubtful; see the notes after them.", "structure": {"cell": {"a": 11.554}, "sites": [["Sr", "8c", 0.25, 0.25, 0.25], ["Ca", "24e", 0.2527, 0, 0], ["Au", "4a", 0, 0, 0]], "relaxed_in": "r²SCAN", "starting_structure": "a calculated one from the Alexandria database"}, "values": {"mean_charges_e": null}, "ground_state": {"method": "r²SCAN", "program": "our DFT code", "energy_above_hull_meV_per_atom": 23, "magnetic_order": "ferromagnetic"}, "notes_on_the_results": {"notes": ["A run for this analysis departs from the ground state's: a moment differs by 0.55 μB. So one of the two isn't converged, or they are in different states. For that reason its figures, which follow, don't count as the crystal's values.", "Bader charges, in e, as each element's mean: Sr +0.82, Ca +0.26 and Au −3.17.", "The atoms' regions have mean volumes, in Å³, of: Sr 35.6, Ca 41.0 and Au 68.4."]}, "run_times": {"this_property": ["Our DFT code, r²SCAN single point with Bader charges, 2 runs (9 atoms, 6×6×6 k-mesh, spin-polarised): 57 to 63 s each on 4 vCPUs (AMD EPYC)."]}}